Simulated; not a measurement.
{"material": "amorphous SiO₂/largely crystalline HfO₂ with an oxide layer of 50% Dy and 50% Gd", "family": "dipole layers between amorphous silica and largely crystalline hafnia", "design": {"dopant": "Dy", "codopant": "Gd", "share": 50}, "added_cations_1e14_per_cm2": {"Dy": 3.63, "Gd": 3.63}, "method": "Learned potentials made this structure. NEP89 quenched the two films, and PET-MAD relaxed them, and then, with every mass set to 25 u, melted the middle of the stack at 5000 K, held it at 3200 K for 4.5 ps, cooled it to 1400 K in 9 ps and then to 100 K, and relaxed it. r²SCAN in VASP at 420 eV (PAW, Γ point, dipole correction) then relaxed it for up to 12 steps, towards 0.12 eV/Å. Atoms tagged 0 stayed where the potentials put them, and those tagged 2 moved as one body. A threshold shift is the vacuum step of a blank, which is the same stack with a layer of HfO₂, less this stack's. The learned potential is poor for open 4f shells, so it melted Y in place of Dy, and only the DFT relaxation tells the two apart. There Dy is trivalent, with its 4f electrons held in the core, so their levels are left out of the gap. The learned potential is poor for open 4f shells, so it melted Y in place of Gd, and only the DFT relaxation tells the two apart. There Gd is trivalent, with its 4f electrons held in the core, so their levels are left out of the gap. Our DFT code has no PAW file of Eu, Gd or Yb with 4f in the core, so VASP calculated these cells. The undoped ones are our DFT code's.", "check_against_measurements": "This method missed its check: for six elements, differences between mean shifts were 0.32 V off, where 0.25 was allowed and predicting no change gives 0.44. That supports a large change's direction, and not its size. The other quantities are unchecked. Measured with Dy alone, in other stacks: about −0.25 V from a 1 nm cap, of which an unknown share reached the interface (Van Elshocht et al., Journal of Vacuum Science and Technology B 27, 209, 2009). Measured with Gd alone, in other stacks: about −0.35 V from a cap of unknown dose, though +0.11 V without the gate's silicon overlayer (Caraveo-Frescas et al., Applied Physics Letters, 2012).", "limits": "There is no silicon channel, gate metal or fixed charge, and the layer was put at the interface by hand. The potentials have no explicit long-range electrostatics. PET-MAD's energies favour large dipoles more than r²SCAN's do, so it probably exaggerates differences between layers. The slab's free faces can set its gap. The melt's height is fixed by an assumed volume for each oxide, which the added thickness mostly repeats.", "note": "This is one small glass. Its step scatters from glass to glass by 0.6 to 1.2 V, depending on the layer, so only the mean of many is a prediction. A state's shares are of its weight inside VASP's PAW spheres, and another division would give other shares.", "caution": "Some of these results are doubtful; see the notes after them.", "zero_of_the_shifts": "The blank only adds HfO₂ to HfO₂, which should shift nothing, yet its vacuum step lies 0.26 ± 0.05 V from that of the stack with no layer, for an unknown cause. So the zero of these shifts is unsure by about that much, and those from the blank were mostly more negative than the measured ones.", "threshold_shift_of_all_cells_V": {"mean": -0.397, "standard_error": 0.07, "cells": 128, "mean_from_the_stack_with_no_layer": -0.133}, "r2SCAN": {"vacuum_step_hafnia_less_silica_eV": -0.76, "slab_gap_eV": 4.204, "highest_filled_state_shares": {"O": 0.91, "Si": 0.0, "Hf": 0.01, "Dy": 0.07, "Gd": 0.0}, "lowest_empty_state_shares": {"O": 0.22, "Si": 0.01, "Hf": 0.57, "Dy": 0.1, "Gd": 0.11}, "threshold_shift_V": -0.916, "largest_force_left_eV_per_angstrom": 0.094, "dopants": {"Dy": {"effective_coordination_number": 5.21, "oxygen_bond_angstrom": 2.245, "share_of_its_oxygens_on_Si": 0.17, "share_of_its_oxygens_on_Hf": 0.67}, "Gd": {"effective_coordination_number": 4.72, "oxygen_bond_angstrom": 2.264, "share_of_its_oxygens_on_Si": 0.47, "share_of_its_oxygens_on_Hf": 0.41}}, "Si_O_Si_bridges": 44, "oxygens_on_one_Si": 8, "O_O_bonds": 0}, "structure_from_the_learned_potentials": {"cell_angstrom": [10.5, 10.5, 29.0], "elements": "O O O O Si O O Si Si Si O O Si O O O O Si Si O O O O O Si Si O Si O O O O O Si Si Si O Si Si Si Si O O O O O O Si O O O O O O O O O O Si Si Si O O Si O O Si O O O Si O O O Hf O O Hf O O O Hf O O Hf O Hf Hf O O O O Hf Hf Hf O O O Hf Hf O O O O O O O Hf Hf Hf Hf O O Hf Hf O O O O Hf O O Hf Hf O Hf O Hf O O O Hf O O O O O O Hf O O O O O Dy O Gd Gd O O O O Gd O Dy O O O Gd O O O Dy Dy", "tags": "01001011111001110110111010011010100000000111001001101010000100000110111021211212122221222112111221122222221111111222111112112112121212122222121111111111111111111111", "positions_angstrom": [[6.782, 2.084, 7.386], [9.081, 8.211, 10.894], [2.41, 1.189, 8.183], [6.141, 0.869, 5.146], [0.946, 5.714, 12.29], [6.708, 7.78, 6.414], [5.366, 6.487, 15.477], [10.362, 1.975, 10.845], [10.264, 4.957, 9.673], [4.73, 9.058, 12.77], [8.446, 4.094, 13.548], [4.824, 8.987, 5.267], [7.979, 6.825, 6.832], [5.412, 2.361, 11.843], [5.975, 5.155, 11.484], [0.929, 5.582, 10.662], [10.348, 5.186, 8.068], [2.371, 0.508, 9.655], [8.379, 7.244, 9.772], [9.706, 1.882, 7.788], [9.951, 2.132, 12.385], [10.131, 2.751, 14.951], [8.894, 5.731, 10.082], [5.014, 4.557, 7.583], [5.222, 0.949, 11.0], [10.426, 5.354, 6.452], [1.465, 5.712, 6.0], [9.855, 3.354, 13.466], [2.068, 9.444, 9.276], [2.702, 5.34, 8.278], [10.226, 3.4, 10.079], [10.083, 3.88, 5.896], [0.611, 4.325, 13.039], [9.359, 0.531, 8.623], [7.016, 2.098, 5.773], [4.957, 0.007, 5.874], [5.346, 5.989, 5.324], [6.513, 0.741, 8.243], [1.21, 9.049, 7.906], [5.143, 7.518, 5.934], [9.977, 2.309, 6.242], [5.044, 7.621, 12.015], [7.949, 7.783, 13.452], [2.276, 6.323, 12.972], [9.336, 6.486, 5.957], [7.905, 10.429, 8.261], [3.76, 0.68, 10.427], [2.366, 6.455, 7.151], [0.948, 1.643, 5.907], [5.605, 10.274, 12.038], [6.2, 1.109, 9.758], [7.331, 5.355, 7.022], [10.073, 9.307, 13.241], [8.602, 1.874, 5.433], [4.151, 3.786, 10.086], [1.222, 7.476, 7.696], [6.362, 3.542, 5.373], [3.753, 7.246, 6.797], [2.174, 0.802, 6.587], [5.591, 6.638, 10.855], [5.979, 4.816, 6.302], [10.334, 9.829, 8.182], [5.356, 10.391, 7.472], [4.13, 4.898, 8.899], [1.809, 9.721, 6.559], [4.564, 6.28, 9.662], [4.879, 3.923, 11.56], [3.577, 0.885, 5.766], [9.335, 0.922, 10.174], [4.107, 4.155, 12.924], [9.269, 8.103, 12.548], [8.545, 7.534, 8.152], [7.641, 5.504, 22.028], [9.289, 4.248, 19.891], [2.389, 6.624, 22.324], [2.87, 7.804, 15.333], [10.468, 3.849, 17.764], [9.391, 1.372, 22.325], [8.769, 5.383, 16.115], [7.639, 8.031, 21.835], [10.349, 6.846, 12.752], [4.139, 4.04, 23.424], [4.131, 2.783, 21.841], [5.89, 7.996, 23.787], [2.389, 1.375, 22.325], [4.244, 6.892, 18.031], [5.891, 6.622, 22.319], [4.139, 9.289, 23.422], [2.392, 5.19, 23.854], [0.568, 9.55, 18.476], [6.795, 1.303, 15.065], [0.636, 8.03, 21.838], [7.52, 8.083, 19.75], [2.407, 0.251, 18.689], [4.139, 2.924, 19.668], [5.893, 5.188, 23.848], [0.638, 2.781, 21.843], [5.925, 1.642, 20.129], [4.652, 8.212, 16.136], [5.89, 1.372, 22.324], [9.39, 2.745, 23.796], [2.387, 7.997, 23.793], [5.89, 10.436, 23.851], [2.391, 10.438, 23.852], [4.139, 0.258, 22.032], [7.639, 2.78, 21.84], [5.902, 4.126, 20.036], [9.264, 5.489, 18.039], [7.632, 2.941, 19.69], [0.449, 3.018, 19.622], [4.131, 8.214, 19.681], [4.25, 4.336, 18.128], [9.395, 7.198, 20.17], [0.639, 9.286, 23.423], [7.64, 9.285, 23.421], [9.39, 10.435, 23.852], [7.54, 6.76, 18.246], [2.465, 6.804, 20.091], [5.785, 6.784, 20.178], [9.517, 0.396, 18.064], [0.614, 6.542, 18.273], [7.64, 0.256, 22.034], [2.535, 5.594, 18.241], [5.892, 5.463, 18.554], [9.389, 7.994, 23.79], [0.752, 7.986, 19.715], [4.022, 1.518, 18.225], [7.641, 4.038, 23.42], [2.22, 4.063, 19.532], [9.389, 5.188, 23.85], [5.806, 9.287, 19.803], [0.64, 4.037, 23.427], [2.372, 1.607, 20.218], [5.889, 2.748, 23.792], [6.349, 9.259, 16.657], [0.64, 0.254, 22.033], [0.642, 5.502, 22.034], [2.388, 2.747, 23.797], [9.392, 6.621, 22.321], [4.131, 8.033, 21.838], [9.451, 1.605, 20.068], [4.139, 5.506, 22.033], [7.79, 1.701, 17.999], [6.218, 3.974, 15.146], [5.085, 2.429, 14.289], [7.442, 4.202, 18.013], [7.591, 9.828, 14.941], [1.61, 8.365, 13.674], [9.19, 0.097, 16.208], [3.169, 9.39, 12.716], [3.244, 2.97, 15.185], [3.832, 9.43, 17.883], [3.515, 5.374, 14.716], [2.116, 5.1, 16.387], [7.998, 2.952, 15.992], [6.816, 7.345, 10.117], [1.318, 1.296, 10.603], [8.252, 9.66, 18.908], [7.368, 5.777, 14.519], [0.924, 1.551, 17.979], [2.472, 9.332, 20.112], [5.295, 9.084, 14.294], [1.378, 3.013, 16.209], [5.973, 0.269, 18.234]]}, "structure_after_r2SCAN": {"cell_angstrom": [10.5, 10.5, 29.0], "elements": "O O O O Si O O Si Si Si O O Si O O O O Si Si O O O O O Si Si O Si O O O O O Si Si Si O Si Si Si Si O O O O O O Si O O O O O O O O O O Si Si Si O O Si O O Si O O O Si O O O Hf O O Hf O O O Hf O O Hf O Hf Hf O O O O Hf Hf Hf O O O Hf Hf O O O O O O O Hf Hf Hf Hf O O Hf Hf O O O O Hf O O Hf Hf O Hf O Hf O O O Hf O O O O O O Hf O O O O O Dy O Gd Gd O O O O Gd O Dy O O O Gd O O O Dy Dy", "tags": "01001011111001110110111010011010100000000111001001101010000100000110111021211212122221222112111221122222221111111222111112112112121212122222121111111111111111111111", "positions_angstrom": [[6.782, 2.084, 7.386], [9.11, 8.233, 10.816], [2.41, 1.189, 8.183], [6.141, 0.869, 5.146], [0.896, 5.721, 12.254], [6.708, 7.78, 6.414], [5.335, 6.405, 15.438], [10.376, 1.964, 10.816], [10.241, 4.945, 9.662], [4.656, 9.048, 12.704], [8.341, 4.037, 13.325], [4.824, 8.987, 5.267], [7.979, 6.825, 6.832], [5.44, 2.355, 11.816], [5.94, 5.154, 11.509], [0.903, 5.593, 10.626], [10.348, 5.186, 8.068], [2.385, 0.497, 9.648], [8.374, 7.236, 9.758], [9.706, 1.882, 7.788], [9.982, 2.094, 12.353], [9.973, 2.752, 14.862], [8.861, 5.71, 10.063], [5.014, 4.557, 7.583], [5.232, 0.944, 10.987], [10.426, 5.354, 6.452], [1.465, 5.712, 6.0], [9.772, 3.349, 13.371], [2.086, 9.434, 9.267], [2.702, 5.34, 8.278], [10.229, 3.388, 10.057], [10.083, 3.88, 5.896], [0.533, 4.341, 13.008], [9.359, 0.531, 8.623], [7.016, 2.098, 5.773], [4.957, 0.007, 5.874], [5.346, 5.989, 5.324], [6.513, 0.741, 8.243], [1.21, 9.049, 7.906], [5.143, 7.518, 5.934], [9.977, 2.309, 6.242], [4.969, 7.618, 11.961], [7.828, 7.75, 13.251], [2.228, 6.329, 12.913], [9.336, 6.486, 5.957], [7.905, 10.429, 8.261], [3.775, 0.692, 10.406], [2.366, 6.455, 7.151], [0.948, 1.643, 5.907], [5.586, 10.258, 12.02], [6.216, 1.108, 9.755], [7.331, 5.355, 7.022], [9.933, 9.299, 13.245], [8.602, 1.874, 5.433], [4.172, 3.757, 10.043], [1.222, 7.476, 7.696], [6.362, 3.542, 5.373], [3.753, 7.246, 6.797], [2.174, 0.802, 6.587], [5.58, 6.632, 10.848], [5.979, 4.816, 6.302], [10.334, 9.829, 8.182], [5.356, 10.391, 7.472], [4.13, 4.898, 8.899], [1.809, 9.721, 6.559], [4.57, 6.274, 9.644], [4.861, 3.899, 11.528], [3.577, 0.885, 5.766], [9.336, 0.912, 10.17], [3.965, 4.078, 12.807], [9.205, 8.1, 12.47], [8.545, 7.534, 8.152], [7.551, 5.448, 21.741], [9.184, 4.204, 19.667], [2.299, 6.567, 22.038], [2.828, 7.757, 15.251], [10.367, 3.824, 17.571], [9.301, 1.316, 22.039], [8.714, 5.392, 15.91], [7.549, 7.974, 21.549], [10.287, 6.851, 12.693], [4.049, 3.984, 23.138], [4.041, 2.727, 21.554], [5.8, 7.94, 23.5], [2.299, 1.319, 22.039], [4.138, 6.849, 17.824], [5.801, 6.566, 22.032], [4.049, 9.233, 23.136], [2.302, 5.133, 23.567], [0.5, 9.518, 18.224], [6.581, 1.204, 15.135], [0.546, 7.974, 21.551], [7.427, 8.039, 19.482], [2.327, 0.204, 18.453], [4.059, 2.875, 19.403], [5.803, 5.132, 23.561], [0.548, 2.725, 21.556], [5.833, 1.601, 19.863], [4.612, 8.152, 16.037], [5.8, 1.316, 22.037], [9.3, 2.689, 23.509], [2.297, 7.941, 23.507], [5.8, 10.38, 23.564], [2.301, 10.382, 23.565], [4.049, 0.202, 21.745], [7.549, 2.724, 21.553], [5.812, 4.083, 19.755], [9.187, 5.466, 17.832], [7.533, 2.919, 19.446], [0.353, 2.98, 19.391], [4.057, 8.179, 19.443], [4.152, 4.302, 17.886], [9.308, 7.133, 19.882], [0.549, 9.229, 23.136], [7.55, 9.229, 23.134], [9.3, 10.379, 23.566], [7.452, 6.698, 18.013], [2.361, 6.765, 19.834], [5.695, 6.736, 19.91], [9.447, 0.366, 17.881], [0.531, 6.516, 18.019], [7.55, 0.199, 21.747], [2.441, 5.546, 18.044], [5.802, 5.424, 18.279], [9.299, 7.938, 23.504], [0.658, 7.945, 19.446], [3.934, 1.476, 17.972], [7.551, 3.982, 23.134], [2.129, 4.004, 19.293], [9.299, 5.132, 23.563], [5.729, 9.239, 19.52], [0.55, 3.981, 23.14], [2.302, 1.551, 19.956], [5.799, 2.692, 23.505], [6.354, 9.107, 16.533], [0.55, 0.198, 21.746], [0.552, 5.446, 21.747], [2.298, 2.691, 23.511], [9.302, 6.565, 22.034], [4.041, 7.976, 21.551], [9.379, 1.559, 19.817], [4.049, 5.45, 21.746], [7.722, 1.667, 17.804], [6.103, 3.893, 14.934], [4.957, 2.314, 14.201], [7.36, 4.164, 17.762], [7.539, 9.772, 14.788], [1.549, 8.372, 13.641], [9.118, 0.122, 16.023], [3.103, 9.414, 12.615], [3.148, 2.886, 15.068], [3.78, 9.403, 17.64], [3.487, 5.302, 14.633], [1.99, 5.04, 16.212], [7.874, 2.89, 15.854], [6.818, 7.335, 10.131], [1.329, 1.29, 10.578], [8.21, 9.611, 18.697], [7.283, 5.735, 14.323], [0.838, 1.517, 17.776], [2.388, 9.28, 19.843], [5.192, 9.043, 14.226], [1.263, 2.969, 16.043], [5.907, 0.249, 17.96]]}, "notes_on_the_results": {"known_limit": "Where our DFT code holds a lanthanide's 4f shell in the core, it uses pslibrary's PAW files with an added f projector. That projector was set by agreement with VASP, so a repeat in VASP isn't wholly independent. "}, "run_times": ["melt and quench of 2 cells with the learned potential PET-MAD, 64 runs (164 atoms): 2,118 to 5,476 s each on 4 vCPUs (AMD EPYC, Intel Xeon).", "r²SCAN relaxation in VASP, 128 runs (164 atoms): 1,031 to 5,583 s each on 16 vCPUs (AMD EPYC, Intel Xeon).", "HSE06 single point in VASP, 4 runs (164 atoms): 1,487 to 2,239 s each on 16 vCPUs (AMD EPYC)."]}